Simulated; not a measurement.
{"formula": "Pt5Se4", "space_group": "P2_1/c", "property": "relaxed structure and ground state", "method": {"name": "PBE", "program": "dft", "in_general": "The crystal is relaxed with density functional theory in a plane-wave PAW code, using PBE, a GGA functional, with spin. DFT starts from a learned potential's guess (PET-MAD or PET-OMat) where that lies near the starting structure, and from the starting structure too where the guess goes far. A few collinear magnetic orders are tried wherever a moment survives, and the relaxation keeps the starting symmetry unless such an order lowers it. All this is at 0 K, for perfectly ordered crystals, without zero-point energy, spin–orbit coupling, a Hubbard U or long-range dispersion forces."}, "values": {"volume_Å3_per_atom": 19.19, "density_g_per_cm3": 12.42, "formation_energy_eV_per_atom": -0.309, "band_gap_eV": 0.0, "magnetic_order": "none"}, "structure": {"cell": {"a": 6.672, "b": 4.686, "c": 11.275, "beta": 101.55}, "sites": [["Pt", "2a", 0, 0, 0], ["Pt", "4e", 0.2235, 0.162, 0.6737], ["Pt", "4e", 0.3315, 0.6683, 0.0023], ["Se", "4e", 0.0885, 0.1352, 0.3624], ["Se", "4e", 0.486, 0.5392, 0.3562]], "relaxed_in": "PBE", "starting_structure": "a measured one from the Crystallography Open Database", "before_relaxation": {"space_group": "P2_1/c", "cell": {"a": 6.577, "b": 4.61, "c": 11.122, "beta": 101.59}, "sites": [["Pt", "2a", 0, 0, 0], ["Pt", "4e", 0.223, 0.163, 0.674], ["Pt", "4e", 0.331, 0.67, 0.003], ["Se", "4e", 0.089, 0.132, 0.364], ["Se", "4e", 0.491, 0.532, 0.359]]}}, "measured": ["Measured at an unlisted temperature: a = 6.577 Å, b = 4.610 Å, c = 11.122 Å and β = 101.59° (Matković and Schubert, Journal of the Less Common Metals, 1977; COD 9012387). The relaxed volume is 4.5% larger. In the measured cell, the relaxed fractional coordinates put every atom within 0.06 Å of its measured place."], "notes_on_the_results": {"notes": ["Relaxed Pt₅Se₄: space group P2_1/c, 18 atoms in the primitive cell, 19.19 Å³ per atom, 12.42 g/cm³", "Neighbours: Pt1 has 2 Se at 2.46 Å and 4 Pt (2 at 2.70 and 2 at 2.72 Å). Pt2 has 4 Se (2 at 2.47, 1 at 2.60 and 1 at 2.65 Å) and 2 Pt at 2.68 and 2.72 Å [PtSe₄, with angles of 77 to 163°; 1 more Se at 3.45 Å]. Pt3 has 3 Se (1 at 2.47, 1 at 2.50 and 1 at 2.52 Å) and 3 Pt (1 at 2.68, 1 at 2.70 and 1 at 2.76 Å). Se1 has 4 Pt (1 at 2.46, 2 at 2.47 and 1 at 2.65 Å). Se2 has 4 Pt at 2.47 to 2.60 Å.", "Formation energy: −0.309 eV per atom, from fcc Pt (space group Fm-3m) and trigonal Se (space group P3_121).", "Magnetism: no moments. No lower state came from starting with parallel spins.", "Band gap (PBE): none, so it is a metal. The density of states at the Fermi level, averaged over about 0.1 eV, is 0.32 per eV per atom."]}, "run_times": {"this_calculation": ["PBE single point, 2 runs (18 atoms): 14 s (96 k-points, light settings) and 19 s (32 k-points, spin-polarised) on 4 vCPUs (AMD EPYC).", "PBE single point, 3 runs (18 atoms): from 10 s (96 k-points, spin-polarised, light settings) to 16 s (288 k-points) on 16 vCPUs (AMD EPYC), summing to 36 s.", "PBE relaxation (18 atoms, 120 k-points, 5 steps): 21 s on 16 vCPUs (AMD EPYC).", "PBE single point with band energies (18 atoms, 144 k-points, bands at 200 k-points): 20 s on 16 vCPUs (AMD EPYC).", "Together these used 23 vCPU-minutes."]}}